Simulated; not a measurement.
{"formula": "Sr3In2P4", "space_group": "Pnnm", "property": "self-trapping of a carrier as a small polaron", "of": {"carrier": "hole"}, "method": {"name": "r²SCAN+rVV10 supercell at one k-point, searched from several distortions in PBEsol, with the carrier's self-interaction avoided by taking its energy from an orbital of the distorted, neutral cell and its forces from a run with a twentieth of it", "program": "VASP 6.6.1, with our DFT code for the permittivities", "known_error": "In 34 cases in oxides and halides, of which only three were free holes, it agreed with measurement on whether a carrier traps itself."}, "notes": ["A starting distortion around a single atom was calculated for P, and for no other element.", "Only a few of the crystal's bonds and sites were distorted, so a trap elsewhere isn't ruled out."], "caution": "The crystal's structure or ground state is in some doubt; see the notes after the results.", "structure": {"cell": {"a": 6.849, "b": 16.289, "c": 4.297}, "sites": [["Sr", "2a", 0, 0, 0], ["Sr", "4g", 0.2883, 0.1985, 0], ["In", "4g", 0.1341, 0.4146, 0], ["P", "4g", 0.2388, 0.5676, 0], ["P", "4g", 0.2453, 0.8339, 0]], "relaxed_in": "r²SCAN+rVV10", "starting_structure": "a calculated one from the Materials Project"}, "values": {"trapping_energy_eV": 0.0}, "ground_state": {"method": "r²SCAN+rVV10", "program": "our DFT code", "energy_above_hull_meV_per_atom": 0, "magnetic_order": "none"}, "notes_on_the_results": {"notes": ["The supercell has 72 atoms, and its images lie 11.0 Å apart. In that cell, at one mean-value k-point, away from Γ, VASP relaxed two starting distortions with PBEsol, in which none bound the hole, and then the likeliest of them with r²SCAN+rVV10. In r²SCAN+rVV10, at that k-point, the undistorted cell's highest filled orbital is 83% on P and 13% on In, counting only what lies within spheres about the atoms.", "No self-trapped hole was found. From the likeliest starting structure it spread too far to count as localised in both functionals, even when the forces that it exerts on the atoms were artificially increased. So the trapping energy is given as 0. A large polaron, wider than the cell, isn't ruled out.", "The remaining notes are on the crystal's structure and ground state.", "Learned potentials relaxed some other structures of this formula and put them higher, and DFT didn't calculate them, so one may still be lower.", "At its size, the gap in r²SCAN+rVV10 is typically 20 to 40% too narrow, by our tests, and can be under half the real one."]}, "run_times": {"this_property": ["Our DFT code, r²SCAN single point, 2 runs (18 atoms): 14 s (24 k-points) and 25 s (84 k-points) on 4 vCPUs (AMD EPYC).", "Our DFT code, r²SCAN single point with band energies (18 atoms, 24 k-points, bands at 44 k-points): 10 s on 16 vCPUs (AMD EPYC).", "Our DFT code, r²SCAN single point with band energies (18 atoms, 24 k-points, bands at 4 k-points): 10 s on 4 vCPUs (AMD EPYC).", "Our DFT code, r²SCAN DFPT Γ-point phonons, permittivity and Born charges with their ground state (18 atoms, 48 k-points, 234-point k-mesh for the density and further k-points of its own for the field's response): 3.0 min on 16 vCPUs (AMD EPYC).", "pydefect, finite-size charge corrections, 2 runs: 3 to 4 s each on 4 vCPUs (AMD EPYC)."]}}